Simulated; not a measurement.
{"formula": "Ca3InH2", "space_group": "Cmcm", "property": "magnetic ground state among collinear orders", "method": {"name": "r²SCAN", "program": "dft", "known_error": "On metals with no moment on V to Ni or in an f shell in our tests, it told rightly whether a magnet has a net moment or is an antiferromagnet in 4 of 7, gave moments to 7 of 18 that have no magnetic order, and made weak magnets' moments several times too large. Its competing phases and elements may have used any of our builds. Put on one zero, their energies agreed within 0.13 meV per atom in nine of ten, but about one magnetic run in fifty ended in another state."}, "notes": ["The moments are spins alone, and a site's is that within a sphere whose radius is about 0.4 of its atom's shortest bond."], "caution": "Some of these results are doubtful; see the notes after them.", "values": {"magnetic_order": "ferromagnetic", "kind_of_order_is_decided_in_this_method": true, "net_moment_μB_per_formula_unit": 0.93, "magnetisation_T": 0.079, "site_moments_μB": {"In": 0.27}, "spin_polarisation_at_fermi_level_percent": -40, "list_of_orders": [{"order": "parallel spins", "energy_meV_per_magnetic_atom": 0}, {"order": "spins opposed in half of the In–In pairs at 5.39 Å", "energy_meV_per_magnetic_atom": 8.4}, {"order": "no moments", "energy_meV_per_magnetic_atom": 19.5}]}, "structure": {"cell": {"a": 8.928, "b": 11.462, "c": 5.345}, "sites": [["Ca", "4c", 0, 0.1081, 0.25], ["Ca", "8g", 0.2057, 0.3905, 0.25], ["In", "4c", 0, 0.6892, 0.25], ["H", "8e", 0.1499, 0, 0]], "relaxed_in": "r²SCAN", "starting_structure": "a calculated one, made by putting other elements into a structure from the Materials Project or the Crystallography Open Database and relaxing it with the learned potential PET-OMat"}, "ground_state": {"method": "r²SCAN", "program": "dft", "energy_above_hull_meV_per_atom": 5}, "notes_on_the_results": {"notes": ["By their coarse meshes of k-points, the list's energies can be several meV off.", "The polarisation is averaged over about 0.1 eV, and is negative since it favours the minority spin.", "DFT often gives a metal weak moments that the real one lacks, so this one's may not be real.", "This is the lowest state found from ten collinear starts. The list's distances and energies, per In, are from rougher runs with fewer k-points, on the structure relaxed from parallel spins. With the two compared states relaxed and with the full k-points, the best other state lies 6.1 meV per In higher. Most of the moment lies outside the spheres of the atoms that count as magnetic, so these energies aren't couplings between those atoms' spins."]}}